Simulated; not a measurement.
{"formula": "Ag2PdO2", "space_group": "Immm", "property": "the gap and the moments in a hybrid functional", "method": {"name": "a hybrid functional, starting from the crystal as relaxed in r²SCAN", "program": "dft", "settings": {"hybrid": "PBE0"}, "run_in": "PBE0", "as_run": ["The DFT code calculated the crystal as relaxed in r²SCAN, with no atom moved, in PBE0, which has 25% exact exchange at every range, with the rest of exchange and correlation from PBE."], "in_general": "Bands and any moments are made self-consistent in the hybrid from the ground state's magnetic order, with atoms held and without spin–orbit coupling. The less a crystal screens, the more exact exchange it needs. In our tests against 125 nonmagnetic solids' measured gaps, HSE06 was mostly nearer where PBE0 gave under 5 eV, which averaged 0.5 too wide. PBE0 was nearer above. Beyond 6.5 eV both fell short. The DFT code gives the levels and the moments, and our own scripts find the band edges among them."}, "notes": ["The DFT code calculated the crystal as relaxed in r²SCAN, with no atom moved, in PBE0, which has 25% exact exchange at every range, with the rest of exchange and correlation from PBE."], "structure": {"cell": {"a": 3.01, "b": 4.554, "c": 9.938}, "sites": [["Ag", "4i", 0, 0, 0.3576], ["Pd", "2a", 0, 0, 0], ["O", "4j", 0.5, 0, 0.1392]], "relaxed_in": "r²SCAN", "starting_structure": "a measured one from the Crystallography Open Database"}, "values": {"band_gap_by_PBE0_in_eV": 1.82}, "notes_on_the_results": {"notes": ["Band gap (PBE0): 1.82 eV, indirect, from the zone-boundary point k = (0.5, 0.5, 0.5) to Γ. The least direct gap is 2.99 eV, at Γ. r²SCAN's own gap is 0.26 eV, and its least direct gap is 1.13 eV. Here k is in the reciprocal axes of the conventional cell."]}, "run_times": {"this_calculation": ["PBE0 single point (5 atoms, 243 k-points): 16 s on 16 vCPUs (AMD EPYC).", "PBE0 single point with band energies, 2 runs (5 atoms, 243 k-points): 27 s (bands at 4 k-points) and 69 s (bands at 7 k-points) on 16 vCPUs.", "Together these used 30 vCPU-minutes."]}}